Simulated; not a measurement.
{"material": "amorphous Al₁O₁.₀₉N₀.₂₇ on 4H-SiC", "family": "amorphous insulators on GaN and silicon carbide", "design": {"channel": "4H-SiC", "host": "Al", "guest": "Al", "share": 0.4, "nitrogen": 0.2}, "what": "one cell of amorphous Al₁O₁.₀₉N₀.₂₇", "formula": "Al55N15O60", "method": "Quenched from the melt with the learned potential PET-MAD, which also gave the vibrations, and relaxed with its cell in r²SCAN (our DFT code). The gap with vibrations is from one snapshot, so its difference from the gap at rest is noisy. A gap is at Γ. It passes over one filled level for every 20 anions, and up to as many empty ones that are spread over fewer than ten atoms. Our DFT code is version 0.2.0, and VASP is version 6.6.1, in our patched build r10. PET-MAD gives forces in two ways, as the gradient of its energy and by a quicker direct prediction, which needn't agree with it. This cell was quenched with the gradient, and the glasses in the method's own check against measurements with the direct forces. The optical permittivity is from r²SCAN in VASP.", "check_against_measurements": {"summary": "Barriers for holes were compared with 18 photoemission values from three groups, mostly of simple oxides on GaN. A change of insulator within one group's values was 0.63 eV off, against 1.03 eV for predicting no change, but among the metal oxides alone it was hardly better than predicting no change. Barriers for electrons failed the same check (1.6 eV off, no better than no change), and oxynitrides, the interface's own dipole and the other properties are unchecked.", "properties": {"barrier for holes": {"bar": "missed, with an error in a change of 0.63 eV, where 0.5 was allowed and predicting no change gives 1.03", "least_change_taken_as_resolved": "0.65 eV"}}, "failed": {"barrier for electrons": "an error in a change of 1.63 eV, against a bar of 0.50 and 1.60 for predicting no change"}}, "known_limit": "Against 12 measured cases on GaN and SiC, ten of this method's conduction edges were within about 0.8 eV, as often high as low. MgO's was about 3 eV too low, and that of an oxide of Al and Ti 1.5 eV too high. So a change in the barrier for electrons between insulators was no better than predicting none.", "caveats": ["By our own rule, a cell is partly crystallised if its cations' strongest Bragg peak is over half a perfect crystal's. Glassy ones have 0.15 to 0.4 of it, and some lie between.", "The hybrid's gaps of these glasses can miss those of real films by about 2 eV either way. Silica's is 9.9 eV against a measured 8.9 (Afanas'ev and Stesmans, 2000), and MgO's barriers on GaN are 2.3 eV for holes and 0.1 for electrons, against a measured 1.2 and 2.8 (Supardan and colleagues, 2019)."], "quench_ps": 14.4, "partly_crystallised": false, "density_g_cm3": 3.077, "optical_permittivity_zz": 3.043, "gap_ev": {"r2scan": 3.781, "hse06": 4.661, "dielectric_dependent_pbe0": 6.095, "dielectric_dependent_pbe0_with_vibrations": 5.878}, "cations": {"Al": {"anions_around": 4.473, "median_bond_angstrom": 1.837}}, "largest_force_left_ev_angstrom": 0.038, "structure_from_learned_potential": {"lattice_angstrom": [[11.279, 0.0, 0.0], [0.0, 11.279, 0.0], [0.0, 0.0, 11.279]], "sites_fractional": [["Al", 0.6387, 0.5109, 0.2753], ["O", 0.5165, 0.3577, 0.9351], ["O", 0.3488, 0.6836, 0.3378], ["Al", 0.893, 0.0922, 0.328], ["Al", 0.418, 0.5853, 0.4317], ["Al", 0.2017, 0.4558, 0.4615], ["O", 0.5573, 0.6118, 0.3713], ["O", 0.9956, 0.3755, 0.2765], ["Al", 0.2845, 0.6867, 0.9191], ["O", 0.7186, 0.9172, 0.5906], ["O", 0.3888, 0.8978, 0.347], ["Al", 0.0076, 0.4645, 0.6653], ["N", 0.9379, 0.3451, 0.5736], ["N", 0.8537, 0.638, 0.9207], ["Al", 0.471, 0.15, 0.9215], ["O", 0.747, 0.2789, 0.5034], ["O", 0.0466, 0.9848, 0.6371], ["N", 0.825, 0.8177, 0.0928], ["Al", 0.4319, 0.3124, 0.3851], ["O", 0.8537, 0.1079, 0.6872], ["N", 0.6855, 0.0086, 0.1216], ["N", 0.2054, 0.7801, 0.5259], ["Al", 0.5227, 0.6419, 0.0566], ["N", 0.1798, 0.4859, 0.6227], ["Al", 0.6692, 0.6068, 0.8327], ["Al", 0.8448, 0.9842, 0.101], ["O", 0.9157, 0.8221, 0.5797], ["Al", 0.261, 0.3669, 0.7145], ["O", 0.7756, 0.1995, 0.2927], ["O", 0.6922, 0.3, 0.1214], ["Al", 0.4309, 0.9997, 0.6869], ["O", 0.3116, 0.8292, 0.9711], ["Al", 0.8353, 0.6334, 0.0892], ["Al", 0.6686, 0.0202, 0.9542], ["Al", 0.4858, 0.7683, 0.3028], ["Al", 0.0064, 0.3076, 0.4298], ["N", 0.6251, 0.8624, 0.3431], ["Al", 0.6416, 0.1523, 0.1838], ["Al", 0.0682, 0.2978, 0.1314], ["O", 0.6456, 0.4757, 0.5637], ["Al", 0.8308, 0.352, 0.1977], ["Al", 0.6805, 0.3078, 0.8673], ["Al", 0.0045, 0.6664, 0.8522], ["O", 0.3091, 0.6871, 0.7603], ["Al", 0.5268, 0.9827, 0.3928], ["O", 0.4901, 0.2081, 0.1233], ["O", 0.7107, 0.4633, 0.8613], ["O", 0.3428, 0.2121, 0.3104], ["Al", 0.6462, 0.2401, 0.3991], ["O", 0.1741, 0.1992, 0.1866], ["O", 0.4977, 0.8562, 0.7252], ["N", 0.69, 0.6954, 0.6928], ["O", 0.3931, 0.5899, 0.9769], ["Al", 0.4279, 0.8999, 0.0594], ["N", 0.8793, 0.0498, 0.9595], ["Al", 0.8127, 0.2436, 0.6413], ["Al", 0.2054, 0.6511, 0.6473], ["Al", 0.299, 0.9321, 0.5014], ["Al", 0.2056, 0.9409, 0.0117], ["Al", 0.1842, 0.1769, 0.3483], ["Al", 0.0011, 0.9544, 0.9205], ["Al", 0.9822, 0.8278, 0.2044], ["O", 0.5667, 0.3606, 0.3137], ["O", 0.0768, 0.2639, 0.9663], ["Al", 0.8314, 0.6962, 0.6097], ["Al", 0.8611, 0.4653, 0.9145], ["O", 0.9611, 0.6424, 0.197], ["O", 0.9221, 0.2423, 0.1204], ["O", 0.8443, 0.0048, 0.444], ["N", 0.1464, 0.0278, 0.8807], ["O", 0.2638, 0.4251, 0.8645], ["Al", 0.8074, 0.7945, 0.9286], ["O", 0.7513, 0.6918, 0.4695], ["O", 0.9412, 0.9907, 0.2213], ["O", 0.2771, 0.9816, 0.6528], ["Al", 0.8005, 0.4359, 0.5047], ["Al", 0.1933, 0.7095, 0.3738], ["Al", 0.7679, 0.8615, 0.4315], ["Al", 0.6228, 0.6281, 0.5419], ["O", 0.852, 0.4698, 0.0805], ["O", 0.6722, 0.2874, 0.7123], ["O", 0.4436, 0.1216, 0.7719], ["O", 0.4195, 0.3844, 0.707], ["Al", 0.5504, 0.3545, 0.091], ["O", 0.5155, 0.5774, 0.789], ["O", 0.3593, 0.4446, 0.4345], ["Al", 0.3325, 0.1641, 0.147], ["O", 0.8839, 0.793, 0.3348], ["Al", 0.9218, 0.2026, 0.9686], ["O", 0.1418, 0.8204, 0.2721], ["O", 0.0737, 0.707, 0.7096], ["Al", 0.8748, 0.9865, 0.5999], ["O", 0.4539, 0.9892, 0.5306], ["O", 0.3246, 0.1911, 0.9825], ["O", 0.4636, 0.6556, 0.5649], ["Al", 0.4251, 0.4658, 0.8606], ["O", 0.2165, 0.026, 0.3965], ["Al", 0.0569, 0.5193, 0.2312], ["O", 0.6334, 0.6897, 0.9596], ["N", 0.7907, 0.4765, 0.3413], ["Al", 0.2511, 0.9357, 0.27], ["O", 0.1967, 0.2188, 0.7413], ["N", 0.1339, 0.5623, 0.3646], ["Al", 0.6569, 0.8545, 0.7161], ["O", 0.504, 0.9962, 0.9663], ["O", 0.0197, 0.1634, 0.3765], ["N", 0.3072, 0.9956, 0.1322], ["O", 0.9478, 0.8272, 0.8499], ["O", 0.6327, 0.167, 0.9182], ["N", 0.5101, 0.7835, 0.1415], ["O", 0.574, 0.1163, 0.3311], ["O", 0.8408, 0.3018, 0.8865], ["O", 0.1401, 0.6373, 0.9402], ["Al", 0.1592, 0.0583, 0.7174], ["Al", 0.5569, 0.3514, 0.6277], ["O", 0.7088, 0.8997, 0.8566], ["Al", 0.1934, 0.1863, 0.9008], ["Al", 0.8319, 0.6426, 0.3247], ["O", 0.5486, 0.5056, 0.1383], ["Al", 0.6714, 0.8423, 0.1768], ["O", 0.1156, 0.449, 0.0974], ["O", 0.0661, 0.8846, 0.0556], ["O", 0.8933, 0.5573, 0.5977], ["Al", 0.1284, 0.4727, 0.9378], ["O", 0.5145, 0.2618, 0.5068], ["O", 0.1653, 0.3069, 0.4423], ["Al", 0.4582, 0.7018, 0.7152], ["N", 0.0058, 0.4848, 0.8282], ["Al", 0.0679, 0.8314, 0.6096], ["O", 0.7198, 0.6479, 0.2066]]}, "structure_after_r2scan": {"lattice_angstrom": [[11.276, -0.076, 0.124], [-0.076, 11.218, 0.104], [0.124, 0.104, 11.325]], "sites_fractional": [["Al", 0.6383, 0.5109, 0.2756], ["O", 0.516, 0.3581, 0.9352], ["O", 0.348, 0.6819, 0.3434], ["Al", 0.8934, 0.0941, 0.3232], ["Al", 0.4182, 0.584, 0.4367], ["Al", 0.2, 0.455, 0.4616], ["O", 0.5571, 0.6105, 0.3724], ["O", 0.9952, 0.3733, 0.2765], ["Al", 0.2832, 0.6858, 0.9207], ["O", 0.7174, 0.9147, 0.5866], ["O", 0.3893, 0.8983, 0.3468], ["Al", 0.0053, 0.4651, 0.6655], ["N", 0.9367, 0.3446, 0.5744], ["N", 0.853, 0.639, 0.9222], ["Al", 0.4718, 0.147, 0.9159], ["O", 0.7467, 0.2768, 0.5022], ["O", 0.0479, 0.9885, 0.6373], ["N", 0.8231, 0.8188, 0.0905], ["Al", 0.4323, 0.3111, 0.3877], ["O", 0.8474, 0.1036, 0.6832], ["N", 0.684, 0.0092, 0.12], ["N", 0.205, 0.7811, 0.5261], ["Al", 0.5195, 0.641, 0.0566], ["N", 0.1793, 0.4881, 0.6221], ["Al", 0.666, 0.607, 0.8331], ["Al", 0.8436, 0.9852, 0.0995], ["O", 0.9176, 0.8233, 0.5794], ["Al", 0.2613, 0.3704, 0.7134], ["O", 0.7773, 0.2023, 0.2919], ["O", 0.6922, 0.3007, 0.1206], ["Al", 0.4316, 0.9984, 0.6848], ["O", 0.3112, 0.828, 0.9742], ["Al", 0.838, 0.6348, 0.0894], ["Al", 0.6693, 0.0204, 0.953], ["Al", 0.4847, 0.7671, 0.3039], ["Al", 0.0044, 0.3057, 0.4304], ["N", 0.6248, 0.8606, 0.341], ["Al", 0.6399, 0.1527, 0.1824], ["Al", 0.0697, 0.2981, 0.1332], ["O", 0.6452, 0.4739, 0.5644], ["Al", 0.8311, 0.35, 0.1984], ["Al", 0.6825, 0.3087, 0.866], ["Al", 0.0045, 0.667, 0.853], ["O", 0.3077, 0.6873, 0.7615], ["Al", 0.5276, 0.9802, 0.3918], ["O", 0.4901, 0.2084, 0.126], ["O", 0.7112, 0.4647, 0.8624], ["O", 0.3424, 0.2148, 0.3108], ["Al", 0.6466, 0.2401, 0.3991], ["O", 0.176, 0.2005, 0.187], ["O", 0.4981, 0.8556, 0.7263], ["N", 0.6898, 0.6951, 0.6928], ["O", 0.3901, 0.5882, 0.9791], ["Al", 0.4277, 0.898, 0.0605], ["N", 0.8821, 0.0516, 0.958], ["Al", 0.8112, 0.2414, 0.6388], ["Al", 0.2049, 0.6531, 0.6487], ["Al", 0.2992, 0.9317, 0.5021], ["Al", 0.2069, 0.941, 0.0134], ["Al", 0.1846, 0.1777, 0.3493], ["Al", 0.0038, 0.9552, 0.9223], ["Al", 0.985, 0.8297, 0.2038], ["O", 0.5689, 0.361, 0.317], ["O", 0.081, 0.2676, 0.9658], ["Al", 0.8313, 0.6959, 0.6075], ["Al", 0.8598, 0.4671, 0.9172], ["O", 0.963, 0.6451, 0.1952], ["O", 0.9238, 0.2422, 0.1201], ["O", 0.845, 0.0038, 0.4398], ["N", 0.15, 0.0288, 0.8819], ["O", 0.2621, 0.4252, 0.8635], ["Al", 0.8075, 0.7958, 0.9278], ["O", 0.7513, 0.6921, 0.4696], ["O", 0.9397, 0.9926, 0.2174], ["O", 0.2775, 0.9811, 0.6535], ["Al", 0.8001, 0.4358, 0.5043], ["Al", 0.1916, 0.709, 0.3758], ["Al", 0.7659, 0.8613, 0.4281], ["Al", 0.6226, 0.6269, 0.5433], ["O", 0.8539, 0.4707, 0.0827], ["O", 0.6732, 0.2883, 0.7126], ["O", 0.4472, 0.1207, 0.7676], ["O", 0.4199, 0.3842, 0.7077], ["Al", 0.5513, 0.3547, 0.0888], ["O", 0.5136, 0.5769, 0.7903], ["O", 0.3587, 0.4423, 0.4374], ["Al", 0.3337, 0.165, 0.1465], ["O", 0.8839, 0.7937, 0.3324], ["Al", 0.9247, 0.205, 0.9692], ["O", 0.1421, 0.8211, 0.274], ["O", 0.073, 0.7083, 0.7102], ["Al", 0.8737, 0.9853, 0.5951], ["O", 0.4545, 0.9857, 0.5297], ["O", 0.3278, 0.1909, 0.9803], ["O", 0.4647, 0.6557, 0.5671], ["Al", 0.4232, 0.4638, 0.8623], ["O", 0.2171, 0.0262, 0.3979], ["Al", 0.0562, 0.52, 0.2311], ["O", 0.63, 0.6907, 0.9572], ["N", 0.7907, 0.477, 0.3415], ["Al", 0.2525, 0.9367, 0.2724], ["O", 0.1982, 0.2205, 0.7401], ["N", 0.1307, 0.5608, 0.3647], ["Al", 0.6576, 0.8548, 0.7165], ["O", 0.5047, 0.9944, 0.9643], ["O", 0.0194, 0.1622, 0.3758], ["N", 0.308, 0.9956, 0.1321], ["O", 0.9517, 0.8293, 0.8524], ["O", 0.6324, 0.1674, 0.9169], ["N", 0.5088, 0.7814, 0.1425], ["O", 0.5751, 0.1165, 0.3314], ["O", 0.8408, 0.3033, 0.8903], ["O", 0.1378, 0.6365, 0.94], ["Al", 0.1607, 0.0596, 0.718], ["Al", 0.5561, 0.3473, 0.6287], ["O", 0.7105, 0.901, 0.8544], ["Al", 0.1972, 0.1883, 0.9], ["Al", 0.8312, 0.643, 0.3235], ["O", 0.5484, 0.5045, 0.1391], ["Al", 0.6711, 0.8396, 0.1751], ["O", 0.1159, 0.4503, 0.0975], ["O", 0.0664, 0.8841, 0.0581], ["O", 0.8929, 0.5575, 0.596], ["Al", 0.1249, 0.4702, 0.9368], ["O", 0.5131, 0.2589, 0.509], ["O", 0.1629, 0.3056, 0.4437], ["Al", 0.4576, 0.7013, 0.7162], ["N", 0.0046, 0.4861, 0.8278], ["Al", 0.0686, 0.8346, 0.611], ["O", 0.7205, 0.6479, 0.2066]]}, "run_times": ["r²SCAN and HSE06 on the channel's crystal in our DFT code (8 atoms): 8 s on 16 vCPUs (Intel Xeon).", "melt and quench of the insulator on the channel with PET-MAD, 10 runs (297 atoms): 1,316 to 2,734 s each on 16 vCPUs (AMD EPYC).", "r²SCAN relaxation of the stack in our DFT code, 10 runs (393 atoms): 137 to 563 s each on 16 vCPUs (AMD EPYC, Intel Xeon).", "melt, quench and vibrations of the glass with PET-MAD, on its energy's gradient, 6 runs (130 atoms): 3,386 to 4,934 s each on 4 vCPUs (Intel Xeon).", "r²SCAN relaxation of the glass in our DFT code, 6 runs (130 atoms): 61 to 313 s each on 16 vCPUs (AMD EPYC, Intel Xeon).", "levels of the glass in our DFT code, once with HSE06 and twice with dielectric-dependent PBE0, 6 runs (130 atoms): 132 to 241 s each on 16 vCPUs (AMD EPYC)."]}